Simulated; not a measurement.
{"step": "SiH4* + I* → SiH3* + HI*", "face": "Ti₅Si₃(0001)", "about": "Part of a network of reactions for the thermal atomic layer deposition of Ti5Si3 on itself. The slab was cut from the crystal at rev-vdW-DF2's lattice (a = 7.444, c = 5.105 Å), and is 7.7 Å thick, with its lowest 53% of atoms held and Si and Ti outermost. In rev-vdW-DF2 it had the lowest surface energy of 13 endings of 3 low-index faces that aren't polar, each in its smallest cell, at chemical potentials midway between those of the film's equilibria with its two neighbouring solids. It's a magnet in rev-vdW-DF2, with up to 0.3 μB on an atom, and the learned potentials that proposed its structures take no spin. In rev-vdW-DF2's tests of this slab with Cl, CO and an adatom, a finer k-mesh than the energies' moved an energy of adsorption by up to 0.005 eV (0.2%), and more held layers by 0.08 eV (3.8%), where the percentages are of those energies' mean size. The moments lie in the slab's held underside, and the calculated crystal has none. They vary by a few μB a cell with the method and the k-mesh, at little cost in energy. r²SCAN+rVV10 would make the clean slab a stronger magnet, and 10 meV an atom lower than without spin, but that state isn't used.", "method": "Plane-wave PAW DFT in our DFT code. rev-vdW-DF2 made the structures and vibrations, from starts that learned potentials proposed, and r²SCAN+rVV10, optB88-vdW and RPBE are single points on those structures. optB88-vdW is close kin to rev-vdW-DF2, so their agreement shows little, and RPBE has no dispersion, so it binds large fragments too weakly. A star marks what is adsorbed. Each fragment is alone in its cell on a clean face, where a film that grows is crowded and rough. Energies are electronic, with no zero-point energy unless they say so. The slab is Ti54Si36, with its lowest 48 atoms held, in a cell of 1.44 nm² by 25 Å, with a dipole correction. Its k-mesh is 2×2 shifted for structures and 3×3 shifted for energies, which are extrapolated from a Gaussian smearing of 0.2 eV. Each energy had a search for lower electronic states. rev-vdW-DF2's also tested for a magnet, and the other methods have spin only where it found one. Wavenumbers are with the slab held still, so by the reduced mass the stretch of a bond to one of its atoms is too low, by up to about half where that atom is much the lighter. Reactants and products are each at their lowest found, and apart, from runs that aren't among those timed here. For a metal complex that any cycle doses, a whole silane, H2, O2, O3 and N2O, that is only among the forms in which it lands from the gas. Atoms count as bonded within 1.22 times the sum of their covalent radii plus 0.1 Å, and hollows of different stacking aren't told apart.", "search": "The learned potential PET-MAD began 36 scans and 80 guesses with the bonds half made, and refined the lowest. Another learned potential climbed from 32 copies of the lowest tops. DFT tried 1 of the lowest paths, and a lower one may exist. Moves between sites and conformers are taken to be faster than the step. One calculator jumped between all these structures, which is the likely cause of any warning on its trajectory's energy.", "known_errors": ["Against 15 barriers of small molecules on Ru, Rh, Ir and NiAl, derived from measurements (three are those of functionals that match molecular beams, one of them RPBE), the mean absolute error was 0.41 eV (46% of the mean size) in rev-vdW-DF2, 0.50 (55%) in r²SCAN+rVV10, 0.35 (39%) in optB88-vdW and 0.16 (18%) in RPBE. On average rev-vdW-DF2 put the 7 from the gas 0.56 eV (77%) too low, the 5 splittings on the surface 0.29 eV (31%) too low and the 3 recombinations 0.28 eV (22%) too high. In rev-vdW-DF2, 29 differences between them of over 0.2 eV (0.87 on average) were 58% off, and 86% had the right sign. So rev-vdW-DF2 missed our pass mark (0.2 eV and 25%, with differences under 50% off and 85% right in sign). RPBE met it. Trends between faces are barely tested. No measured case had a halogen, a precursor or a large ligand, or was on Mo or a silicide.", "A random 162 steps were searched again on PET-MAD alone, about three times as hard and from another seed. In rev-vdW-DF2 its top was over 0.1 eV lower (about 14% of a typical barrier) in 24, and that much higher in 11. Only 10 of the lower ones were converged saddles that lead to the products, and those were at most 0.5 eV lower.", "As a test of the program alone, VASP made r²SCAN+rVV10 single points on the same structures for 1099 steps of smaller fragments without spin. Its barriers differed from our DFT code's by a mean 0.004 eV (0.6% of their mean size), and by at most 0.03."], "outcome": "On the lowest proposed path DFT couldn't converge this step's saddle, so the barrier is only an estimate, which may be too high or too low. The top is no stationary point: DFT relaxed it with its reacting coordinates held where PET-MAD's path was highest, and with springs on any other bond within the adsorbate that was about to part. ", "reaction_energy_eV": {"rev-vdW-DF2": 2.4, "r²SCAN+rVV10": 2.6, "optB88-vdW": 2.41, "RPBE": 2.31, "range": "0.29 eV, 12% of their mean size (0.20 eV without RPBE)", "signs": "agree"}, "in_rev-vdW-DF2": {"apart": {"SiH4*": "Si to 3 Ti; H to 1 Ti (×3)", "I*": "I to 3 Ti", "HI*": "I to 2 Ti", "SiH3*": "Si to 3 Ti; H to 1 Ti (×2)"}, "at_the_top": {"bonds_to_the_slab_Å": {"Si1–Ti(s)": [2.54, 2.84, 2.84], "H2–Ti(s)": [2.05], "H3–Ti(s)": [1.9, 1.9, 1.91], "H4–Ti(s)": [2.05], "I6–Ti(s)": [2.89, 2.9]}, "own_bonds_Å": {"Si1–H2": 1.59, "Si1–H3": 1.73, "Si1–H4": 1.6, "H5–I6": 1.62}, "bader_charge_e": "not given, as its basins were doubtful", "work_function_eV": {"clean": 4.54, "with_it": 4.22}, "d_band_centre_of_the_bonded_atoms_when_clean_eV": 0.95, "moment_of_the_cell_μB": {"clean": 2.07, "with_it": 2.57}, "largest_move_of_a_slab_atom_Å": 0.29, "wavenumbers_cm-1": "227i 56i 53 82 179 197 211 216 540 721 845 852 983 1258 1346 1597 1614 2076", "structure_Å": "Si1 0.00 0.00 1.84; H2 -1.18 1.08 1.87; H3 0.00 0.32 0.13; H4 1.18 1.08 1.87; H5 -0.01 -4.62 2.63; I6 0.00 -6.21 2.27; Ti(s) 0.00 -1.57 -0.17; Ti(s) -1.64 1.26 -0.11; Ti(s) 1.63 1.26 -0.11; Ti(s) -1.55 -6.22 -0.17; Ti(s) 1.55 -6.22 -0.17"}}, "doubts": ["Some of these results are doubtful; see the notes after them."], "notes_on_the_results": {"doubts": ["SiH4* has no spin in r²SCAN+rVV10, which would make the slab a stronger magnet. Its energy includes rev-vdW-DF2's change with spin less the clean slab's, of -0.02 eV.", "SiH4* had the program's warning on its electronic state: unconfirmed state.", "I* has no spin in r²SCAN+rVV10, which would make the slab a stronger magnet. Its energy includes rev-vdW-DF2's change with spin less the clean slab's, of -0.03 eV.", "I* had the program's warning on its electronic state: unconfirmed state.", "HI* has no spin in r²SCAN+rVV10, which would make the slab a stronger magnet. Its energy includes rev-vdW-DF2's change with spin less the clean slab's, of -0.01 eV.", "HI* had the program's warning on its electronic state: unconfirmed state.", "SiH3* has no spin in r²SCAN+rVV10, which would make the slab a stronger magnet. Its energy includes rev-vdW-DF2's change with spin less the clean slab's, of -0.02 eV.", "SiH3* had the program's warning on its electronic state: unconfirmed state.", "The top has no spin in r²SCAN+rVV10, which would make the slab a stronger magnet. Its energy includes rev-vdW-DF2's change with spin less the clean slab's, of -0.02 eV.", "The top had the program's warning on its electronic state: unconfirmed state."]}, "run_times": ["a search for a fragment's poses with the learned potential PET-MAD (95 atoms): 376 s on 16 vCPUs (AMD EPYC).", "a search for a step's saddles with the learned potential PET-MAD (96 atoms): 2,587 s on 16 vCPUs (AMD EPYC).", "rev-vdW-DF2 search for a saddle and its ends in our DFT code, with the learned potential PET-MAD choosing the steps, 2 runs (96 atoms): 2,690 to 11,638 s each on 16 vCPUs (AMD EPYC).", "rev-vdW-DF2 relaxation of a slab in our DFT code (90 atoms): 360 s on 16 vCPUs (AMD EPYC).", "rev-vdW-DF2 single point on a slab in our DFT code, with a search for lower electronic states, 5 runs (90 to 96 atoms): 38 to 9,352 s each on 16 vCPUs (AMD EPYC, Intel Xeon).", "r²SCAN+rVV10 single point on a slab in our DFT code, with a search for lower electronic states, 2 runs (90 to 96 atoms): 317 to 334 s each on 16 vCPUs (Intel Xeon).", "optB88-vdW single point on a slab in our DFT code, with a search for lower electronic states, 2 runs (90 to 96 atoms): 889 to 3,518 s each on 16 vCPUs (AMD EPYC, Intel Xeon).", "RPBE single point on a slab in our DFT code, with a search for lower electronic states, 2 runs (90 to 96 atoms): 999 to 1,175 s each on 16 vCPUs (AMD EPYC).", "searches for saddles and their ends with a learned potential, and not DFT (96 atoms): 26 s on one shared H100.", "rev-vdW-DF2 force constants of an adsorbate by finite differences in our DFT code (96 atoms): 1,011 s on 16 vCPUs (AMD EPYC)."]}